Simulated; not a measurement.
{"formula": "InZrS2", "space_group": "R-3m", "property": "relaxed structure and formation energy", "method": {"name": "r²SCAN+rVV10", "program": "dft"}, "notes": ["A learned potential took the relaxation's first steps, and DFT finished it. No distortion of lower symmetry was looked for, except any that an order of spins or orbitals brings, so the crystal may be unstable against one.", "The hull is built from a list of measured and predicted phases of these elements, in the same method. Most of those were relaxed by a learned potential and then loosely by DFT, which in a few left the potential's cell as it was.", "In our tests the cohesive energies of 22 transition metals missed by 0.4 eV per atom on average, and a compound carries its elements' errors in proportion.", "The states at the Fermi level are averaged over about 0.1 eV."], "values": {"formation_energy_eV_per_atom": -1.316, "energy_above_hull_meV_per_atom": 43, "cohesive_energy_eV_per_atom": 5.01, "band_gap_eV": 0.0, "states_at_fermi_level_per_eV_per_atom": 0.44, "unenhanced_sommerfeld_coefficient_mJ_per_K2_per_mol_of_atoms": 1.04, "density_g_per_cm3": 4.62, "volume_Å3_per_atom": 24.27, "magnetic_order": "none", "dimensions_of_bonding": 3, "is_polar": false, "nearest_neighbours_Å": {"Zr–S": 2.56, "In–S": 2.89}, "neighbours": {"In": "2 S at 2.89 Å (180° apart) and 6 In at 3.56 Å", "Zr": "6 S at 2.56 Å and 6 Zr at 3.56 Å [ZrS₆ octahedron]", "S": "3 Zr at 2.56 Å and 1 In at 2.89 Å"}, "lowest_mixture_of_other_formulas": [{"formula": "Zr5S8", "space_group": "R-3m", "share_of_atoms": 0.65, "formation_energy_eV_per_atom": -1.872, "structure_is_by_analogy": true}, {"formula": "InS", "space_group": "Pnnm", "share_of_atoms": 0.2, "formation_energy_eV_per_atom": -0.706, "structure_is_from": "the Materials Project"}, {"formula": "In", "share_of_atoms": 0.15}], "energy_above_that_mixture_meV_per_atom": 43}, "structure": {"cell": {"a": 3.564, "c": 26.469}, "sites": [["In", "3a", 0, 0, 0], ["Zr", "3b", 0, 0, 0.5], ["S", "6c", 0, 0, 0.1091]], "relaxed_in": "r²SCAN+rVV10", "before_relaxation": {"source": "a calculated one from the Alexandria database", "space_group": "R-3m", "cell": {"a": 3.598, "c": 26.863}, "sites": [["In", "3a", 0, 0, 0], ["Zr", "3b", 0, 0, 0.5], ["S", "6c", 0, 0, 0.1096]]}}, "notes_on_the_results": {"notes": ["Through its 6 S, Zr shares edges with 6 Zr. That count leaves out In.", "The formation energy is relative to fcc In, ω-Zr (lower in r²SCAN+rVV10 than its usual form) and orthorhombic S₈.", "Another structure of this formula, one from Alexandria in space group P-3m1, lies 5 meV per atom below the crystal, which counts as a tie, and its volume is about 6% smaller.", "No lower state came from starting with parallel or opposed spins. The first, coarse run had moments, which died in the relaxation."], "on_the_method": {"known_error": "On compounds with a large volume per atom in our tests, it missed measured formation enthalpies by 0.06 eV per atom and volumes by 1.7% on average. Its competing phases and elements may have used any of our builds. Put on one zero, their energies agreed within 0.13 meV per atom in nine of ten, but about one magnetic run in fifty ended in another state."}}, "run_times": {"relaxation_and_ground_state": ["The learned potential PET-MAD, first guess at the structure, which DFT may not use (4 atoms): 16 s on 4 vCPUs (AMD EPYC).", "r²SCAN+rVV10 single point, 7 runs: from 4 s (4 atoms, 400 k-points, light settings) to 9 s (4 atoms, 432 k-points, spin-polarised, light settings) on 4 vCPUs (AMD EPYC), summing to 44 s.", "r²SCAN+rVV10 single point, 2 runs (8 atoms, spin-polarised, light settings): 6 s (216 k-points) and 7 s (200 k-points) on 16 vCPUs (AMD EPYC).", "r²SCAN+rVV10 relaxation, 3 runs (4 atoms, 6 steps): from 10 s (432 k-points, spin-polarised) to 14 s (2,700 k-points) on 16 vCPUs (AMD EPYC), summing to 34 s.", "r²SCAN+rVV10 single point with band energies (4 atoms, 578 k-points, bands at 267 k-points): 13 s on 4 vCPUs (AMD EPYC).", "Together these used 17 vCPU-minutes."]}}